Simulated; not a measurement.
{"formula": "SrMn7N10", "space_group": "Pc", "property": "band gap", "method": {"name": "HSE06, without phonons or spin–orbit coupling", "program": "dft", "known_error": "In our tests on 44 magnetic insulators of 3d metals, HSE06 missed the measured gap, mostly an edge of absorption, by 0.7 eV on average, and was usually too wide."}, "notes": ["Whether the gap is direct is judged in the zone of the magnetic cell, which is twice as large as the crystal's primitive cell and folds its bands.", "HSE06 can hold up moments and open a false gap in a compound that is really a metal, as many with one d electron or a mixed valence are.", "The remaining notes are on the crystal's structure and ground state.", "r²SCAN can give a metal moments that are too large, or that the real one lacks, and can choose the wrong order."], "caution": "The crystal's structure or ground state is in some doubt; see the notes after the results.", "structure": {"cell": {"a": 6.961, "b": 7.216, "c": 10.148, "beta": 108.04}, "sites": [["Sr", "2a", -0.0321, 0.0084, -0.0512], ["Mn", "2a", 0.0484, 0.3753, 0.2957], ["Mn", "2a", 0.2219, 0.3682, 0.6209], ["Mn", "2a", 0.3609, -0.0234, 0.7838], ["Mn", "2a", 0.4081, 0.3689, 0.934], ["Mn", "2a", 0.5398, 0.0269, 0.5994], ["Mn", "2a", 0.6001, 0.3637, 0.2368], ["Mn", "2a", 0.796, 0.3855, 0.5443], ["N", "2a", -0.004, 0.3547, 0.4637], ["N", "2a", 0.144, 0.1589, 0.2674], ["N", "2a", 0.1746, 0.4055, 0.7882], ["N", "2a", 0.3237, 0.1337, 0.6317], ["N", "2a", 0.3745, 0.444, 0.099], ["N", "2a", 0.4394, 0.1096, 0.9477], ["N", "2a", 0.6012, 0.11, 0.258], ["N", "2a", 0.5959, 0.525, 0.8991], ["N", "2a", 0.7398, 0.1629, 0.5941], ["N", "2a", 0.8041, 0.4297, 0.1691]], "relaxed_in": "r²SCAN", "starting_structure": "a calculated one from the Materials Project"}, "values": {"band_gap_eV": 0.41, "gap_type": "indirect", "least_direct_gap_eV": 0.45}, "ground_state": {"method": "r²SCAN", "program": "dft", "energy_above_hull_meV_per_atom": 276, "band_gap_eV": 0.0, "magnetic_order": "antiferromagnetic"}, "notes_on_the_results": {"notes": ["The remaining notes are on the crystal's structure and ground state.", "The crystal's relaxation moved far from the starting structure.", "The ground state's bands, in r²SCAN, touch or overlap only slightly, and that functional can close a real gap."]}, "run_times": {"this_property": ["HSE06 single point with band energies, 2 runs (72 atoms, 9 k-points, bands at 3 k-points, spin-polarised): 5.6 to 6.0 min each on 32 vCPUs (Intel Xeon).", "PBEsol+U single point, 5 runs (72 atoms, 3 k-points, spin-polarised): 45 to 63 s each on 4 vCPUs (Intel Xeon), summing to 4.6 min.", "PBEsol+U search for the lowest filling of the orbitals (72 atoms, 3 k-points, spin-polarised, light settings): 3.8 min on 4 vCPUs (Intel Xeon).", "Together these used 6.8 vCPU-hours."]}}